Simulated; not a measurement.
{"formula": "PtTe", "space_group": "R-3m", "property": "the elastic constants, and the bulk, shear and Young's moduli, in a hybrid", "method": {"name": "small strains in a hybrid, starting from the crystal as relaxed in r²SCANh", "program": "dft", "run_in": "r²SCANh", "as_run": ["The DFT code strained the relaxed crystal in r²SCANh. Its stresses are corrected for a coarse k-mesh by runs of r²SCAN. r²SCAN has next to no gap there, so a second coarse mesh checks that correction. With unscreened exchange a metal's shear constants may be further off."], "by_quantity": ["bulk modulus: r²SCANh, Hill's mean"], "in_general": "The crystal is strained slightly along each independent direction, in the hybrid that relaxed it and its own magnetic order. Each cell's atoms are relaxed on a coarse k-mesh, and r²SCAN's change of stress on a fine one corrects for that, except in a magnetic or correlated insulator, or where a strain nearly closes r²SCAN's gap. The moduli are Hill's means at 0 K. The DFT code relaxes the crystal and each strained cell's atoms, and gives the stresses. Our own scripts combine them and fit the constants.", "caveats": ["Those differ slightly, which adds to the error of any difference between the runs, and can by itself fail a check."]}, "caution": "Some of these results are doubtful; see the notes after them.", "structure": {"cell": {"a": 3.97, "c": 20.469}, "sites": [["Pt", "6c", 0, 0, 0.1307], ["Te", "6c", 0, 0, 0.4041]], "relaxed_in": "r²SCANh", "starting_structure": "a measured one from the Crystallography Open Database"}, "values": {"bulk_modulus_in_GPa": 60, "shear_modulus_in_GPa": 26, "Young's_modulus_in_GPa": 69}, "notes_on_the_results": {"notes": ["The DFT code strained the relaxed crystal in r²SCANh. Its stresses are corrected for a coarse k-mesh by runs of r²SCAN. r²SCAN has next to no gap there, so a second coarse mesh checks that correction. With unscreened exchange a metal's shear constants may be further off.", "Elastic constants in GPa (atoms relaxed under strains of about 2%, x along a and y in the plane of a and b): C₁₁ = 141, C₁₂ = 70.5, C₁₃ = 36.0, C₃₃ = 53.6, C₄₄ = 24.2, C₁₄ = 12.2.", "A polycrystal, by Hill's mean: bulk modulus 59.5 GPa, shear modulus 26.4 GPa, Young's modulus 68.9 GPa, Poisson's ratio 0.31. The crystal is so anisotropic that the mean is only a rough guide, since Reuss's and Voigt's bounds put the bulk modulus between 50.0 and 69.0 GPa.", "A strain moves atoms by up to 0.06 Å, so a constant may depend on the strain's size.", "With 400 k-points on the coarse mesh in place of 256, the bulk and shear moduli are 59.9 and 26.6 GPa, and single strains' stiffnesses move by up to 6%.", "Held at r²SCANh's lattice and not its own, and with its atoms relaxed, r²SCAN gives a bulk modulus of 62.0 GPa and a shear modulus of 26.5 GPa."], "on_the_method": {"caveats": ["With 400 k-points on the coarse mesh in place of 256, the bulk and shear moduli are 59.9 and 26.6 GPa, and single strains' stiffnesses move by up to 6%."]}}, "run_times": {"this_calculation": ["r²SCAN relaxation in a fixed cell for the elastic constants, 5 runs (4 atoms, 19×19×19 k-mesh): from 41 s to 2.4 min (both of those: 5 steps) on 16 vCPUs (AMD EPYC), summing to 9.3 min.", "r²SCANh relaxation in a fixed cell for the elastic constants, 4 runs (4 atoms, 256 k-points): from 1.9 min (3 steps) to 5.5 min (5 steps) on 16 vCPUs, summing to 14 min.", "r²SCAN single point for the elastic constants, 8 runs (4 atoms): from 11 s (256 k-points) to 14 s (400 k-points) on 4 vCPUs (AMD EPYC), summing to 1.7 min.", "r²SCAN single point for the elastic constants, 4 runs (4 atoms, 19×19×19 k-mesh): 20 to 28 s each on 16 vCPUs (AMD EPYC), summing to 94 s.", "r²SCANh single point for the elastic constants, 4 runs (4 atoms, 400 k-points): 80 s to 2.9 min each on 16 vCPUs, summing to 7.2 min.", "Together these used 8.6 vCPU-hours."]}}